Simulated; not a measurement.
{"material": "amorphous La₅₉Hf₄₁ oxide", "family": "amorphous high-κ oxides", "design": {"base": "La", "second": "Hf", "second_percent": 41, "third": null, "third_percent": 0, "fourth": null, "fourth_percent": 0, "nitrogen": 0}, "nominal_atomic_percent": {"Hf": 15.16, "La": 21.81, "O": 63.03}, "method": "One cell of this glass, which learned potentials quenched from the melt and DFT then relaxed. One cell's values scatter about the glass's. Springs kept the hot anions from pairing. So fast a quench leaves more disorder than a real glass has, and the composition may really crystallise or unmix. VASP then calculated the cells in r²SCAN+rVV10 at one k-point, without spin. A cell counts as relaxed if no force is over 0.15 eV/Å. A learned potential proposes how the ions follow a strain or a field, and directions in which it slides are pinned. That can leave one cell's modulus a fifth too high. The moduli are Voigt's averages, an upper bound. Neighbours are counted within 1.32 times the cation's usual distance to its three nearest anions, and their means are over the cations. The mean bond length averages each kind of bond's median. The formation energy is from the elements' crystals and molecules, whose runs had their own cutoff and k-meshes, with no correction. The electrons' responses are plain r²SCAN's. The spectrum is of independent electrons on a finer mesh, with the empty bands raised by HSE06's shift. Tauc's line is fitted where α is 30,000 to 200,000 per cm, and no gap is given where it ends well below the cells' lowest transitions. The index is at 633 nm, from ε∞ in a finite field, with that spectrum's dispersion.", "check_against_measurements": {"summary": "Against measurements on dense films and bulk glasses of oxides and oxynitrides, this method's mean error, and its root-mean-square error in a change, were: density 1% low and 5% (45 cases); Young's modulus 18% low and 21% (29 cases); index 1% high and 3% (34 cases); dielectric constant κ 3% low and 37% (76 cases); Tauc gap 13% low and 23% (31 cases, and 1 with no value). Over amorphous materials of all sorts, they were 1% high and 2% for 50 bond lengths, and 1% high and 13% for 53 coordination numbers. No formation energy or thermal conductivity was compared.", "properties": {"density": {"bar": "met", "least_change_taken_as_resolved": "12%"}, "Young's modulus": {"bar": "missed, with an error in a change of 21% (23% among films), against a bar of 11% and 64% for predicting no change", "least_change_taken_as_resolved": "26%"}, "refractive index": {"bar": "missed, with an error in a change of 4.1% among films, against a bar of 3.5% and 19% for predicting no change", "least_change_taken_as_resolved": "7%"}, "dielectric constant κ": {"bar": "missed, with an error in a change of 37% (45% among films), against a bar of 15% and 90% for predicting no change", "least_change_taken_as_resolved": "57%"}, "Tauc gap": {"bar": "missed, with an error in a change of 23%, against a bar of 9% and 39% for predicting no change", "least_change_taken_as_resolved": "26%"}, "mean bond length": {"bar": "missed, with an error in a change of 2.7% among films, against a bar of 2% and 22% for predicting no change", "least_change_taken_as_resolved": "4%"}, "mean coordination number": {"bar": "missed, with an error in a change of 13% (15% among films), against a bar of 10% and 69% for predicting no change", "least_change_taken_as_resolved": "17%"}}}, "known_limit": "In the comparison with measurements, five of nine films with much La or Zr had a calculated κ of 1.6 to 1.8 times the measured one, though two of LaLuO₃ had a third too little. So a rise in κ that comes from adding either may not be real.", "atoms_in_the_cell": {"Hf": 15, "La": 22, "O": 63}, "density_g_per_cm3": 7.187, "youngs_modulus_gpa": 85.869, "mean_coordination": 6.27, "mean_bond_length_angstrom": 2.34, "formation_energy_ev_per_atom": -3.741, "static_dielectric_constant": 21.992, "refractive_index": 2.036, "tauc_gap_ev": 5.37, "bulk_modulus_gpa": 94.243, "shear_modulus_gpa": 31.847, "electronic_dielectric_constant": 4.024, "hse06_gap_between_levels_at_gamma_ev": 5.18, "failures": [], "structure_from_the_learned_potential": {"cubic_cell_side_angstrom": 11.613, "positions_angstrom": {"Hf": [[7.736, 1.375, 0.654], [1.156, 5.962, 3.6], [10.893, 7.275, 11.595], [11.114, 0.44, 4.553], [8.155, 2.647, 5.358], [1.968, 10.503, 5.838], [3.759, 5.348, 1.866], [4.517, 10.49, 8.537], [10.825, 1.912, 10.188], [6.873, 3.805, 2.74], [6.764, 7.329, 1.297], [4.924, 2.721, 11.1], [11.056, 11.287, 0.822], [9.235, 6.632, 8.227], [5.01, 9.148, 4.114]], "La": [[10.966, 3.767, 7.116], [10.677, 10.945, 7.884], [4.697, 7.53, 10.332], [3.257, 3.829, 5.146], [8.206, 4.761, 10.953], [7.617, 1.458, 8.593], [4.902, 10.893, 0.49], [6.82, 6.446, 5.4], [3.362, 7.315, 6.744], [1.906, 9.148, 2.361], [5.316, 0.813, 5.444], [8.08, 9.383, 10.537], [2.488, 1.182, 2.447], [5.448, 4.373, 7.998], [7.695, 9.966, 6.514], [10.746, 3.2, 2.405], [8.166, 10.163, 2.67], [1.683, 9.658, 10.32], [9.441, 6.403, 3.063], [10.836, 8.182, 5.645], [2.531, 1.754, 8.024], [2.087, 4.842, 10.057]], "O": [[6.492, 2.463, 4.218], [10.378, 6.08, 6.7], [1.105, 10.765, 4.047], [3.313, 11.472, 9.708], [5.778, 9.618, 9.877], [9.531, 8.603, 7.584], [7.348, 6.425, 7.712], [8.924, 2.399, 10.755], [6.983, 7.018, 10.893], [4.456, 2.596, 6.84], [10.111, 1.663, 8.291], [3.704, 5.948, 8.828], [3.965, 1.46, 0.681], [6.76, 0.217, 1.889], [11.261, 1.702, 0.585], [5.506, 8.412, 6.022], [5.077, 4.679, 3.17], [8.085, 4.595, 4.257], [0.914, 9.334, 7.012], [2.527, 6.87, 2.342], [7.686, 3.444, 7.063], [8.862, 8.005, 1.416], [8.519, 10.891, 8.727], [9.608, 7.467, 10.135], [11.367, 9.212, 0.399], [6.636, 9.312, 0.914], [6.022, 11.388, 7.6], [6.411, 3.136, 0.87], [11.096, 4.942, 3.874], [3.407, 8.813, 8.631], [1.448, 11.084, 1.067], [10.317, 11.32, 2.726], [0.98, 6.976, 10.638], [3.746, 3.082, 9.473], [3.467, 11.314, 6.854], [10.114, 2.245, 5.078], [9.696, 4.85, 9.096], [0.662, 3.059, 9.492], [4.746, 5.548, 6.051], [9.985, 10.603, 5.562], [6.29, 1.05, 10.786], [8.973, 11.273, 0.335], [6.461, 10.44, 4.448], [4.013, 10.299, 2.718], [0.513, 1.773, 3.393], [6.451, 3.69, 9.906], [4.88, 6.72, 0.92], [0.034, 7.654, 3.348], [3.069, 8.985, 4.912], [6.101, 7.72, 3.284], [8.655, 8.007, 4.719], [0.678, 0.459, 6.346], [11.425, 11.553, 10.19], [7.787, 0.857, 6.116], [1.889, 6.097, 5.365], [2.221, 4.309, 2.895], [1.604, 3.534, 6.873], [3.283, 9.055, 0.028], [7.617, 5.498, 1.725], [10.561, 5.553, 0.953], [8.537, 2.58, 2.155], [3.425, 1.609, 4.409], [3.609, 4.323, 0.177]]}}, "structure_relaxed_by_dft": {"cubic_cell_side_angstrom": 11.592, "positions_angstrom": {"Hf": [[7.71, 1.379, 0.642], [1.158, 5.954, 3.604], [10.835, 7.271, 0.029], [11.098, 0.446, 4.554], [8.132, 2.65, 5.345], [1.965, 10.483, 5.824], [3.752, 5.337, 1.87], [4.511, 10.467, 8.521], [10.821, 1.926, 10.154], [6.852, 3.797, 2.732], [6.759, 7.305, 1.283], [4.906, 2.724, 11.074], [11.03, 11.287, 0.801], [9.209, 6.6, 8.214], [4.999, 9.122, 4.106]], "La": [[10.964, 3.752, 7.075], [10.664, 10.925, 7.878], [4.682, 7.514, 10.326], [3.264, 3.809, 5.123], [8.214, 4.737, 10.955], [7.609, 1.466, 8.574], [4.898, 10.875, 0.48], [6.782, 6.422, 5.378], [3.337, 7.309, 6.739], [1.908, 9.134, 2.363], [5.313, 0.809, 5.421], [8.088, 9.359, 10.514], [2.468, 1.19, 2.422], [5.435, 4.378, 7.993], [7.673, 9.936, 6.501], [10.725, 3.188, 2.413], [8.168, 10.146, 2.662], [1.67, 9.627, 10.322], [9.423, 6.384, 3.068], [10.823, 8.162, 5.65], [2.537, 1.748, 8.004], [2.065, 4.856, 10.036]], "O": [[6.475, 2.457, 4.205], [10.377, 6.069, 6.698], [1.081, 10.736, 4.044], [3.326, 11.456, 9.702], [5.777, 9.584, 9.849], [9.5, 8.574, 7.597], [7.322, 6.412, 7.683], [8.919, 2.371, 10.744], [6.973, 6.978, 10.872], [4.471, 2.587, 6.819], [10.096, 1.666, 8.267], [3.693, 5.954, 8.807], [3.961, 1.462, 0.679], [6.754, 0.217, 1.89], [11.286, 1.724, 0.574], [5.485, 8.415, 6.011], [5.062, 4.675, 3.179], [8.07, 4.587, 4.251], [0.918, 9.306, 7.001], [2.558, 6.869, 2.387], [7.677, 3.451, 7.052], [8.896, 7.969, 1.361], [8.505, 10.871, 8.72], [9.595, 7.412, 10.122], [11.318, 9.224, 0.364], [6.651, 9.291, 0.911], [6.016, 11.373, 7.587], [6.381, 3.133, 0.871], [11.072, 4.937, 3.88], [3.388, 8.801, 8.615], [1.442, 11.063, 1.059], [10.291, 11.343, 2.718], [0.967, 6.977, 10.665], [3.741, 3.09, 9.445], [3.466, 11.286, 6.844], [10.091, 2.244, 5.07], [9.691, 4.822, 9.09], [0.674, 3.065, 9.438], [4.719, 5.545, 6.037], [9.956, 10.584, 5.555], [6.269, 1.045, 10.761], [8.957, 11.254, 0.33], [6.454, 10.412, 4.427], [4.015, 10.288, 2.716], [0.524, 1.789, 3.425], [6.446, 3.674, 9.893], [4.879, 6.703, 0.929], [0.031, 7.639, 3.335], [3.048, 8.97, 4.89], [6.089, 7.7, 3.269], [8.635, 7.996, 4.704], [0.681, 0.456, 6.349], [11.403, 11.547, 10.157], [7.773, 0.855, 6.096], [1.842, 6.106, 5.385], [2.202, 4.3, 2.873], [1.614, 3.511, 6.824], [3.269, 9.026, 0.052], [7.599, 5.487, 1.727], [10.526, 5.507, 0.962], [8.515, 2.589, 2.133], [3.414, 1.59, 4.397], [3.602, 4.323, 0.169]]}}, "run_times": ["melt and quench on the learned potential PET-MAD-S 1.6 (with VASP's single points, to correct its pressure), 5 runs (100 atoms): 4,821 to 12,018 s each on 4 vCPUs (AMD EPYC, Intel Xeon).", "r²SCAN+rVV10 relaxation in VASP, 6 runs (100 to 103 atoms): 578 to 1,231 s each on 16 vCPUs (AMD EPYC, Intel Xeon).", "r²SCAN response to a field in VASP, 4 runs (100 to 103 atoms): 1,911 to 3,704 s each on 16 vCPUs (Intel Xeon).", "r²SCAN+rVV10 force constants in VASP, 4 runs (100 to 103 atoms): 1,093 to 2,779 s each on 16 vCPUs (AMD EPYC, Intel Xeon).", "r²SCAN+rVV10 elastic constants in VASP, 6 runs (100 to 103 atoms): 1,703 to 6,349 s each on 16 vCPUs (AMD EPYC, Intel Xeon).", "HSE06 levels in VASP, 4 runs (100 to 103 atoms): 337 to 788 s each on 16 vCPUs (AMD EPYC, Intel Xeon).", "r²SCAN optical spectrum in VASP, 4 runs (100 to 103 atoms): 1,047 to 1,481 s each on 16 vCPUs (AMD EPYC, Intel Xeon).", "melt and quench on the learned potential PET-MAD-S 1.6 (103 atoms): 7,863 s on 4 vCPUs (Intel Xeon)."]}